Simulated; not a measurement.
{"formula": "Nb6PdSn", "space_group": "Cmmm", "property": "Bader charges", "method": {"name": "r²SCAN, with Bader's analysis of the density", "program": "our DFT code", "known_error": "In our tests on over 100 crystals, our DFT code's and VASP's mean charges of an element differed by 0.01 e in the median, and by about 0.3 e at most, in perchlorates, where our DFT code's match a calculation with all the electrons."}, "notes": ["Sites are numbered by element in the order of the structure's list, and are given only where an element's atoms differ by 0.05 e or more.", "A Bader charge is not an oxidation state: in a salt it's usually smaller, and in an alloy it also counts how the atoms share the space.", "Our own script averages the atoms' charges, and gives any maximum of the density on a bond between two like atoms of a non-metal or metalloid to those atoms.", "Electrons between the atoms, as in an electride, count as an atom's unless the density has a maximum there.", "The values leave out spin–orbit coupling."], "values": {"mean_charges_e": {"Nb": 0.38, "Pd": -1.33, "Sn": -0.96}, "charges_of_unlike_sites_e": {"Nb1": 0.47, "Nb2": 0.49, "Nb3": 0.19}, "mean_basin_volumes_Å3": {"Nb": 16.9, "Pd": 20.0, "Sn": 21.9}}, "structure": {"cell": {"a": 7.162, "b": 8.928, "c": 4.477}, "sites": [["Nb", "4e", 0.25, 0.25, 0], ["Nb", "4h", 0.2345, 0, 0.5], ["Nb", "4j", 0, 0.2566, 0.5], ["Pd", "2a", 0, 0, 0], ["Sn", "2b", 0.5, 0, 0]], "relaxed_in": "r²SCAN", "starting_structure": "a calculated one from the Alexandria database"}, "ground_state": {"method": "r²SCAN", "program": "our DFT code", "energy_above_hull_meV_per_atom": 69, "magnetic_order": "none"}, "run_times": {"this_property": ["Our DFT code, r²SCAN single point with Bader charges (8 atoms, 588 k-points): 35 s on 4 vCPUs (AMD EPYC)."]}}